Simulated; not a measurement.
{"material": "amorphous WO₃", "defect": "Mo in place of W", "method": "These results are calculated by density functional theory, in the hybrid HSE06 unless a key names another functional. The film is modelled by 6 periodic cells, with no surface, which were chosen from 7 for a low energy and a wide gap. First the learned potential PET-MAD-S 1.6 quenched them from the melt at about 70 K/ps, with springs to keep hot anions from pairing. r²SCAN then aged each by keeping whichever of over 100 local disturbances lowered it, and r²SCAN+rVV10 relaxed it to zero stress. Plain r²SCAN then relaxed its atoms once more. Each site is a random W atom of a cell. The film only relaxes about the defect, and isn't melted or annealed with it, so an impurity that was there during growth may be bonded otherwise. Our plane-wave PAW DFT code relaxed each charge at fixed volume and spin, first in r²SCAN (500 eV) from distorted starts and from the neighbouring charges' structures, and then in HSE06 (450 eV) from the best of those, at Γ. Spin–orbit coupling and zero-point motion are left out. Charged cells have Kumagai and Oba's correction, and vertical levels that of Gake et al., both in our own code, with the film's dielectric constants from perturbation theory in r²SCAN, at Γ in one to three of its cells. A carrier that is trapped away from the defect gets a point charge of its own, even in a neutral cell. Where such a neutral has one pair and no spin, the defect's point charge is shifted by the dipole of the ions' moves. With a distant carrier the correction is rough, and can be off by more than the error stated below.", "known_error": "In our tests, mostly on vacancies, H and main-group guests in oxides and nitrides, a site's thermodynamic level in HSE06 moved by 0.05 eV in VASP at the same structures (root mean square), by 0.2 in a cell four times as large, and by 0.2 with 60% more starts, which moved a mean of six sites by 0.1. Most hardly moved, and a few by 1 eV or more. Those starts moved HSE06's vertical levels by 0.4 eV, and formation energies in both HSE06 and r²SCAN by 0.2, apart from two sites in Si₃N₄. Where we compared them, HSE06's gaps of such cells lay from about 1.5 eV under measured ones (SiO₂ and AlN) to about 1 over (Nb₂O₅), so whether a level near an edge is in a real film's gap isn't settled.", "check_against_measurements": "In HSE06, eleven vertical levels in amorphous oxides were 0.9 eV from measured absorption, photoemission and detrapping energies (root mean square), which misses our bar of 0.6, though an absorption also has the attraction that these leave out. The error in a change was 1.2 eV, against 2.1 for predicting none. HSE06's thermodynamic levels in two silicate glasses failed against redox potentials in melts: under 80% of pairs were in order, and changes were worse than predicting none. A melt compensates each charge and these cells don't, and the errors follow the defect's charge, by about 1 eV for each unit.", "definitions": "A level is the Fermi level at which two relaxed charges are equal in energy, whatever barrier lies between them. A vertical level keeps the atoms of its first charge, and has no attraction between electron and hole. Each method's edges are its own highest filled and lowest empty levels of the same cell with nothing added. They can be tail states, and they and the film's own traps can lie on the miscoordinated atoms that a fast quench leaves. U is the level at which a charge gains an electron less that at which it loses one. It is given only at sites where every carrier is on or beside the defect, and the spin on the Mo changes in both steps with no bond between anions made or broken, so its mean needn't be the difference of the mean levels. A carrier counts as spread if under about half of it lies in a sphere of 15 atoms' volume. So small a cell can't hold a shallow, hydrogen-like state. A state with no unpaired electron is spin-restricted. Each method has its own state of each charge, which is the lowest that it found before any correction, except that one with a spread carrier has to be 0.7 eV lower to count, and one with a carrier trapped elsewhere 0.5 eV. Charges that weren't tried can be lower, as the film itself can trap further carriers. A bond is any contact within 0.45 Å of the covalent radii's sum that no third atom bridges at over 80°. But two cations, or two anions, that have two N or O neighbours in common count as bonded only if they share a filled orbital near the gap. Formation energies have the Fermi level at the method's own valence edge, and exchange atoms with bcc Mo and bcc W. They leave out what the glass itself gained, where undoing the defect shows a gain. If the Mo held all the change, its formal valence would be the charge plus 6. An atom's spin or share is that in its Voronoi cell. Where a state lists contacts between the film's cations, two that have an N or O neighbour in common appear only if they share a filled orbital near the gap. A real bond can be missing from that list.", "charges_tried": ["+1", "0", "−1", "−2", "−3"], "site": "4 of 6", "place_angstrom": [4.41, 6.02, 1.5], "bonds_of_the_W_that_was_there_in_r2scan": "O at 1.69, O at 1.80, O at 1.90, O at 2.00, O at 2.06, O at 2.35 Å", "the_host_cells_atoms_by_number_of_bonds_in_r2scan": {"O": {"1": 19, "2": 57, "3": 5}, "W": {"4": 2, "5": 10, "6": 15}}, "structure_before_relaxing_made_from_the_r2scan_host": {"lattice_angstrom": [[11.431, 1.325, -2.055], [1.124, 13.928, 0.415], [-1.978, 0.511, 13.514]], "positions_angstrom": {"O1": [3.2, 6.25, 3.5], "O2": [7.05, 8.84, 0.23], "O3": [9.49, 2.51, 4.41], "O4": [0.54, 2.2, 6.27], "O5": [6.34, 2.39, -1.17], "O6": [10.69, 13.88, 4.27], "O7": [8.64, 14.05, 0.04], "O8": [5.62, 5.25, 11.25], "O9": [0.98, 9.41, 4.62], "O10": [8.27, 1.35, 2.01], "O11": [3.56, 6.27, 8.43], "O12": [8.55, 11.13, 5.32], "O13": [7.26, 13.14, 9.06], "O14": [10.4, 10.38, 7.37], "O15": [6.37, 2.67, 10.23], "O16": [5.33, 1.61, 7.97], "O17": [4.33, 9.61, 0.04], "O18": [4.48, 1.86, 2.09], "O19": [3.82, 9.11, 11.07], "O20": [3.67, 11.25, 3.36], "O21": [5.76, 5.22, 2.84], "O22": [-1.03, 11.6, 11.12], "O23": [11.24, 13.14, 6.63], "O24": [1.69, 2.3, 2.77], "O25": [0.17, 7.89, 0.88], "O26": [0.58, 6.69, 4.61], "O27": [1.44, 10.35, 10.63], "O28": [2.45, 7.39, 6.14], "O29": [1.41, 13.64, 7.34], "O30": [6.01, 12.01, 4.44], "O31": [4.66, 12.46, 0.79], "O32": [6.53, 11.62, 7.15], "O33": [4.87, 10.56, 9.06], "O34": [4.22, 13.76, 3.25], "O35": [3.7, 3.9, 9.62], "O36": [6.01, 10.63, 2.2], "O37": [5.68, 4.47, 7.84], "O38": [2.9, 1.15, 5.2], "O39": [2.17, 9.23, 2.4], "O40": [11.5, 11.4, 4.9], "O41": [1.48, 4.35, 5.12], "O42": [3.83, 5.21, 6.0], "O43": [-1.5, 8.32, 5.34], "O44": [10.07, 16.51, 0.05], "O45": [10.23, 1.67, 7.07], "O46": [4.93, 12.65, 12.96], "O47": [3.14, -0.08, 7.71], "O48": [6.78, 2.59, 3.75], "O49": [1.82, 11.63, 5.4], "O50": [3.94, 4.29, 1.57], "O51": [3.28, 2.9, 7.21], "O52": [2.55, 8.77, 8.72], "O53": [7.66, 11.94, 13.48], "O54": [3.45, 11.89, 10.87], "O55": [3.1, 14.53, 11.92], "O56": [1.32, 12.4, 12.23], "O57": [5.68, 14.54, 10.8], "O58": [2.41, 15.31, 9.29], "O59": [2.36, 11.25, 8.11], "O60": [0.99, 11.76, 2.71], "O61": [1.59, 10.38, 0.25], "O62": [7.95, 1.19, 8.62], "O63": [6.45, 11.77, 10.97], "O64": [7.92, 1.33, 5.91], "O65": [0.25, 7.52, 7.42], "O66": [6.55, 3.11, 1.23], "O67": [6.94, -0.07, 11.0], "O68": [8.9, 12.85, 7.01], "O69": [6.73, 13.31, 2.24], "O70": [5.19, 7.74, 2.18], "O71": [1.44, 5.14, 7.63], "O72": [2.03, 8.49, -1.16], "O73": [3.29, 6.58, 13.56], "O74": [4.15, 3.15, 4.1], "O75": [2.82, 6.93, 0.98], "O76": [1.2, 6.7, 9.9], "O77": [-1.05, 4.84, 6.06], "O78": [6.34, 14.09, 6.29], "O79": [-0.59, 3.18, 8.2], "O80": [7.76, 10.2, 9.12], "O81": [8.13, 13.72, 4.56], "W82": [-0.1, 1.39, 7.91], "W83": [6.54, 11.37, 9.06], "W84": [9.46, 15.22, 4.28], "W85": [5.48, 3.41, 2.76], "W86": [1.13, 11.89, 7.05], "W87": [3.16, 12.92, 12.4], "W88": [1.75, 8.44, 0.72], "W89": [5.01, 3.72, 10.87], "W90": [3.12, 1.65, 3.37], "W91": [6.05, 0.86, 9.54], "W92": [7.59, 1.82, 0.3], "W93": [2.4, 5.95, 5.01], "W94": [10.13, 11.55, 6.18], "W95": [0.28, 10.89, 12.04], "W96": [0.15, 8.14, 5.63], "W97": [5.65, 9.17, 1.14], "W98": [1.84, 7.11, 8.4], "W99": [6.77, 12.91, 12.43], "W100": [3.19, 10.18, 9.94], "W101": [3.9, 1.12, 6.79], "W102": [1.99, 10.71, 3.57], "W103": [5.31, 12.41, 2.5], "W104": [9.91, 14.45, 7.63], "W105": [0.3, 4.03, 6.68], "W106": [4.0, 4.58, 7.75], "W107": [7.2, 12.54, 5.62], "Mo108": [4.41, 6.02, 1.5]}}, "gap_in_hse06_ev": 3.85, "gap_in_r2scan_ev": 2.79, "levels": [{"charges": "+1/0", "above_valence_edge_in_hse06_ev": 0.84, "below_conduction_edge_in_hse06_ev": 3.02, "above_valence_edge_in_r2scan_ev": 0.12, "notes_on_hse06": ["Here the spin changes on the atoms beside the Mo, and hardly on the Mo itself."]}, {"charges": "0/−1", "above_valence_edge_in_hse06_ev": 3.65, "below_conduction_edge_in_hse06_ev": 0.21, "above_valence_edge_in_r2scan_ev": 2.94}, {"charges": "−1/−2", "above_valence_edge_in_hse06_ev": 3.57, "below_conduction_edge_in_hse06_ev": 0.28, "above_valence_edge_in_r2scan_ev": 2.71, "notes_on_hse06": ["Here a carrier lies mainly on the film's atoms beyond the defect's first neighbours at charge −2, in a trap that the film has anyway or that the defect made."]}, {"charges": "−2/−3", "above_valence_edge_in_hse06_ev": 3.71, "below_conduction_edge_in_hse06_ev": 0.14, "notes_on_hse06": ["Here a carrier lies mainly on the film's atoms beyond the defect's first neighbours at charge −2 and −3, in a trap that the film has anyway or that the defect made."]}, {"charges": "0/−2", "above_valence_edge_in_hse06_ev": 3.61, "below_conduction_edge_in_hse06_ev": 0.25, "above_valence_edge_in_r2scan_ev": 2.82, "notes_on_hse06": ["Here a carrier lies mainly on the film's atoms beyond the defect's first neighbours at charge −2, in a trap that the film has anyway or that the defect made."]}], "vertical_levels": [{"from_charge": "+1", "to_charge": "0", "above_valence_edge_in_hse06_ev": 2.92, "below_conduction_edge_in_hse06_ev": 0.93}, {"from_charge": "−1", "to_charge": "0", "above_valence_edge_in_hse06_ev": 1.99, "below_conduction_edge_in_hse06_ev": 1.86}], "gained_by_the_glass_itself_in_hse06_ev": 0.01, "states_in_hse06": [{"charge": "+1", "unpaired_electrons": 1, "carriers": "on or beside the defect", "lowest_of_the_charges_tried_at_fermi_levels": "below 0.84 eV", "formation_energy_in_r2scan_ev": 0.58, "correction_included_in_hse06_ev": 0.03, "bonds_of_the_added_Mo": "O at 1.66, O at 1.80, O at 1.91, O at 1.94, O at 2.09, O at 2.27 Å", "atoms_with_most_spin": [{"atom": "O50", "spin": 0.92, "from_the_added_atom_angstrom": 1.9, "bonds": "Mo at 1.94, W at 2.45 Å"}, {"atom": "O73", "spin": 0.17, "from_the_added_atom_angstrom": 1.7, "bonds": "Mo at 1.66 Å"}, {"atom": "Mo108", "spin": -0.1}], "other_minima": [{"uncorrected_energy_over_this_in_hse06_ev": -0.2, "unpaired_electrons": 1, "carriers": "some trapped elsewhere in the film"}, {"uncorrected_energy_over_this_in_hse06_ev": 0.21, "unpaired_electrons": 1}], "unpaired_electrons_tried_in_either_method": [1], "starts": {"HSE06": 5, "r²SCAN": 10}, "largest_force_ev_per_angstrom": 0.025, "relaxed_positions_of_atoms_that_moved_over_0.15_angstrom": {"O1": [2.94, 6.19, 3.44], "O2": [7.94, 8.48, 1.22], "O5": [6.35, 2.55, -1.2], "O8": [5.72, 5.32, 11.15], "O10": [8.05, 1.38, 2.05], "O11": [3.36, 6.16, 8.29], "O12": [8.64, 11.05, 5.55], "O14": [10.55, 10.7, 7.74], "O17": [5.79, 9.7, -0.07], "O19": [3.83, 8.74, 10.86], "O20": [3.65, 10.96, 3.45], "O21": [5.42, 5.1, 2.86], "O22": [-0.66, 11.89, 10.99], "O23": [11.24, 13.23, 6.5], "O24": [1.59, 1.92, 2.74], "O25": [-0.04, 7.58, 0.82], "O26": [0.33, 6.74, 4.62], "O27": [1.47, 10.12, 10.39], "O28": [2.24, 7.37, 6.08], "O30": [6.05, 11.88, 4.65], "O31": [4.73, 11.92, 1.03], "O32": [6.64, 11.6, 7.31], "O33": [4.98, 10.46, 9.11], "O34": [4.31, 13.51, 3.33], "O35": [3.86, 3.93, 9.5], "O36": [6.22, 10.32, 2.62], "O37": [5.67, 4.6, 7.54], "O38": [2.9, 1.0, 5.21], "O39": [1.8, 9.4, 2.14], "O41": [1.2, 4.36, 5.01], "O42": [3.59, 5.16, 5.89], "O43": [-1.61, 8.5, 5.33], "O44": [9.98, 16.62, 0.21], "O48": [6.65, 2.61, 3.84], "O50": [3.45, 4.25, 1.64], "O52": [2.57, 8.69, 8.52], "O53": [7.7, 12.11, 13.54], "O54": [3.45, 11.46, 10.99], "O55": [2.56, 13.76, 12.15], "O56": [1.42, 11.29, 12.67], "O60": [1.14, 12.0, 2.74], "O61": [0.86, 9.94, -0.35], "O65": [0.08, 7.68, 7.42], "O66": [6.34, 3.12, 1.25], "O69": [6.76, 13.02, 2.31], "O70": [5.27, 7.55, 1.93], "O71": [1.07, 5.26, 7.46], "O72": [2.26, 8.19, -1.13], "O73": [2.79, 6.12, 13.57], "O74": [3.93, 3.03, 4.04], "O75": [2.72, 7.05, 1.05], "O77": [-1.38, 4.68, 5.93], "O80": [7.88, 10.24, 9.3], "O81": [8.17, 13.59, 4.63], "W83": [6.63, 11.36, 9.2], "W85": [5.37, 3.3, 2.85], "W87": [3.2, 12.29, 12.63], "W88": [1.38, 8.44, 0.62], "W90": [3.06, 1.41, 3.35], "W92": [7.48, 1.91, 0.34], "W93": [2.14, 5.92, 4.96], "W94": [10.19, 11.6, 6.32], "W95": [0.23, 10.45, 11.7], "W96": [0.02, 8.24, 5.6], "W97": [6.34, 8.97, 1.42], "W98": [1.7, 7.09, 8.27], "W100": [3.31, 9.94, 9.82], "W103": [5.4, 12.11, 2.7], "W105": [0.02, 4.04, 6.59], "W107": [7.26, 12.5, 5.75], "Mo108": [4.14, 6.06, 1.52]}}, {"charge": "0", "unpaired_electrons": 0, "lowest_of_the_charges_tried_at_fermi_levels": "above 0.84 eV and below 3.61 eV", "formation_energy_in_r2scan_ev": 0.7, "bonds_of_the_added_Mo": "O at 1.65, O at 1.74, O at 1.81, O at 1.86 Å", "other_minima": [{"uncorrected_energy_over_this_in_hse06_ev": 0.15, "unpaired_electrons": 0}], "unpaired_electrons_tried_in_either_method": [0], "starts": {"HSE06": 4, "r²SCAN": 15}, "largest_force_ev_per_angstrom": 0.034, "relaxed_positions_of_atoms_that_moved_over_0.15_angstrom": {"O1": [2.94, 6.47, 3.55], "O2": [7.92, 8.52, 1.25], "O5": [6.44, 2.78, -1.14], "O7": [8.48, 14.33, 0.02], "O8": [5.75, 5.42, 11.0], "O9": [0.79, 9.43, 4.56], "O11": [3.36, 6.19, 8.34], "O12": [8.6, 10.99, 5.61], "O14": [10.48, 10.64, 7.78], "O17": [5.93, 9.86, -0.16], "O18": [4.56, 1.85, 1.9], "O19": [3.81, 8.83, 10.9], "O20": [3.57, 11.01, 3.43], "O21": [6.2, 5.0, 3.63], "O22": [-0.69, 11.87, 11.04], "O24": [1.83, 2.13, 2.43], "O25": [-0.35, 7.76, 0.89], "O26": [0.32, 6.73, 4.73], "O27": [1.39, 10.08, 10.48], "O28": [2.22, 7.46, 6.16], "O30": [6.02, 11.86, 4.64], "O31": [4.68, 11.96, 1.02], "O32": [6.58, 11.62, 7.32], "O34": [4.4, 13.6, 3.27], "O35": [3.83, 3.95, 9.51], "O36": [6.06, 10.24, 2.61], "O37": [5.69, 4.65, 7.61], "O38": [3.06, 1.14, 5.02], "O39": [1.74, 9.35, 2.18], "O41": [1.33, 4.37, 4.95], "O42": [3.66, 5.28, 5.92], "O43": [-1.67, 8.45, 5.4], "O44": [10.14, 16.66, 0.19], "O46": [4.77, 12.98, 12.83], "O47": [3.09, 0.04, 7.56], "O48": [6.72, 2.32, 3.81], "O50": [4.31, 4.68, 1.73], "O52": [2.48, 8.66, 8.63], "O53": [7.48, 12.25, 13.52], "O54": [3.31, 11.53, 10.97], "O55": [2.25, 13.77, 12.14], "O56": [1.39, 11.21, 12.77], "O57": [5.61, 14.78, 10.71], "O60": [1.01, 11.94, 2.78], "O61": [0.78, 9.98, -0.27], "O63": [6.3, 11.98, 11.02], "O64": [8.04, 1.23, 5.85], "O65": [0.02, 7.61, 7.48], "O66": [6.71, 3.37, 1.37], "O67": [6.83, 0.11, 11.01], "O69": [6.81, 12.88, 2.28], "O70": [5.16, 7.53, 1.53], "O71": [1.14, 5.23, 7.4], "O72": [2.06, 8.17, -1.08], "O73": [2.36, 6.5, 12.89], "O74": [4.1, 3.15, 3.94], "O75": [2.3, 6.87, 1.03], "O76": [1.05, 6.65, 9.83], "O77": [-1.28, 4.5, 5.81], "O80": [7.76, 10.33, 9.4], "O81": [8.22, 13.49, 4.63], "W83": [6.52, 11.44, 9.22], "W85": [5.66, 3.54, 2.97], "W87": [3.06, 12.38, 12.62], "W88": [1.17, 8.44, 0.68], "W89": [5.1, 3.89, 10.8], "W90": [3.28, 1.59, 3.09], "W91": [5.97, 1.0, 9.44], "W92": [7.59, 2.07, 0.37], "W93": [2.19, 6.03, 5.01], "W94": [10.15, 11.55, 6.36], "W95": [0.16, 10.43, 11.78], "W96": [-0.03, 8.24, 5.67], "W97": [6.31, 9.01, 1.31], "W98": [1.64, 7.05, 8.31], "W99": [6.65, 13.23, 12.45], "W100": [3.22, 9.97, 9.84], "W101": [3.91, 1.17, 6.63], "W103": [5.36, 12.13, 2.7], "W105": [0.17, 3.97, 6.45], "Mo108": [3.99, 6.21, 0.97]}}, {"charge": "−1", "unpaired_electrons": 1, "carriers": "on or beside the defect", "formation_energy_in_r2scan_ev": 3.64, "correction_included_in_hse06_ev": 0.01, "bonds_of_the_added_Mo": "O at 1.64, O at 1.96, O at 1.98, O at 2.02, O at 2.05, O at 2.53 Å", "atoms_with_most_spin": [{"atom": "Mo108", "spin": 0.8}], "other_minima": [{"uncorrected_energy_over_this_in_hse06_ev": -0.14, "unpaired_electrons": 1, "carriers": "some trapped elsewhere in the film"}], "unpaired_electrons_tried_in_either_method": [1], "starts": {"HSE06": 5, "r²SCAN": 9}, "largest_force_ev_per_angstrom": 0.017, "relaxed_positions_of_atoms_that_moved_over_0.15_angstrom": {"O2": [7.59, 8.85, 0.63], "O8": [5.84, 5.19, 11.29], "O17": [5.08, 9.97, -0.13], "O18": [4.36, 1.86, 1.99], "O19": [3.75, 9.04, 10.9], "O21": [5.91, 5.2, 2.83], "O25": [0.26, 7.68, 0.86], "O35": [3.87, 3.95, 9.65], "O36": [6.24, 10.75, 2.35], "O37": [5.74, 4.6, 7.8], "O44": [10.18, 16.4, 0.11], "O50": [4.12, 4.3, 1.48], "O55": [3.08, 14.27, 12.05], "O56": [1.3, 12.24, 12.31], "O70": [5.25, 8.01, 2.09], "O72": [2.19, 8.45, -1.13], "O73": [3.56, 6.7, 13.57], "O75": [2.97, 6.99, 1.0], "O77": [-1.12, 4.77, 5.94], "O80": [7.62, 10.09, 9.13], "W85": [5.38, 3.48, 2.57], "W87": [3.2, 12.66, 12.5], "W89": [5.16, 3.7, 10.89], "W97": [6.07, 9.34, 1.2], "Mo108": [4.71, 6.17, 1.48]}}, {"charge": "−2", "unpaired_electrons": 2, "carriers": "some trapped elsewhere in the film", "lowest_of_the_charges_tried_at_fermi_levels": "above 3.61 eV and below 3.71 eV", "formation_energy_in_r2scan_ev": 6.35, "correction_included_in_hse06_ev": 0.01, "bonds_of_the_added_Mo": "O at 1.64, O at 1.96, O at 1.99, O at 2.02, O at 2.03, O at 2.54 Å", "atoms_with_most_spin": [{"atom": "Mo108", "spin": 0.8}, {"atom": "W101", "spin": 0.46, "from_the_added_atom_angstrom": 7.4, "bonds": "O at 1.68, O at 1.89, O at 1.92, O at 1.94, O at 1.96 Å"}], "other_minima": [{"uncorrected_energy_over_this_in_hse06_ev": 0.25, "unpaired_electrons": 0}, {"uncorrected_energy_over_this_in_hse06_ev": 0.26, "unpaired_electrons": 0}], "unpaired_electrons_tried_in_either_method": [0, 2], "starts": {"HSE06": 10, "r²SCAN": 15}, "largest_force_ev_per_angstrom": 0.024, "relaxed_positions_of_atoms_that_moved_over_0.15_angstrom": {"O2": [7.55, 8.81, 0.54], "O5": [6.51, 2.39, -1.16], "O8": [5.94, 5.19, 11.32], "O15": [6.5, 2.6, 10.25], "O17": [5.03, 9.95, -0.15], "O19": [3.76, 9.06, 10.89], "O25": [0.24, 7.7, 0.87], "O31": [4.69, 12.37, 0.91], "O35": [3.95, 3.98, 9.67], "O36": [6.27, 10.71, 2.29], "O37": [5.76, 4.56, 7.72], "O44": [10.19, 16.39, 0.12], "O50": [4.09, 4.29, 1.45], "O55": [3.07, 14.29, 12.07], "O56": [1.29, 12.25, 12.3], "O58": [2.3, 15.42, 9.31], "O70": [5.24, 7.99, 2.07], "O71": [1.24, 5.18, 7.57], "O73": [3.53, 6.68, 13.54], "O77": [-1.15, 4.78, 5.91], "O79": [-0.71, 3.19, 8.1], "O80": [7.63, 10.06, 9.14], "W85": [5.34, 3.45, 2.54], "W87": [3.19, 12.68, 12.53], "W89": [5.23, 3.71, 10.91], "W92": [7.7, 1.71, 0.34], "W97": [6.05, 9.32, 1.16], "Mo108": [4.69, 6.15, 1.45]}}, {"charge": "−3", "unpaired_electrons": 3, "carriers": "some trapped elsewhere in the film", "lowest_of_the_charges_tried_at_fermi_levels": "above 3.71 eV", "correction_included_in_hse06_ev": 0.08, "bonds_of_the_added_Mo": "O at 1.65, O at 1.94, O at 1.97, O at 2.02, O at 2.04, O at 2.56 Å", "atoms_with_most_spin": [{"atom": "Mo108", "spin": 0.79}, {"atom": "W101", "spin": 0.48, "from_the_added_atom_angstrom": 7.4, "bonds": "O at 1.68, O at 1.89, O at 1.92, O at 1.94, O at 1.97 Å"}, {"atom": "W100", "spin": 0.48, "from_the_added_atom_angstrom": 6.3, "bonds": "O at 1.67, O at 1.94, O at 1.95, O at 1.97, O at 2.04, O at 2.31 Å"}, {"atom": "W83", "spin": 0.15, "from_the_added_atom_angstrom": 8.4, "bonds": "O at 1.68, O at 1.82, O at 1.93, O at 1.94, O at 1.95 Å"}], "other_minima": [{"uncorrected_energy_over_this_in_hse06_ev": 0.0, "unpaired_electrons": 1}, {"uncorrected_energy_over_this_in_hse06_ev": 0.08, "unpaired_electrons": 1}, {"uncorrected_energy_over_this_in_hse06_ev": 0.08, "unpaired_electrons": 3}], "unpaired_electrons_tried_in_either_method": [1, 3], "starts": {"HSE06": 9, "r²SCAN": 14}, "largest_force_ev_per_angstrom": 0.024, "relaxed_positions_of_atoms_that_moved_over_0.15_angstrom": {"O2": [7.82, 8.6, 0.98], "O5": [6.52, 2.53, -1.17], "O8": [5.92, 5.3, 11.2], "O11": [3.35, 6.2, 8.35], "O17": [5.49, 9.84, -0.06], "O19": [3.66, 8.85, 10.85], "O20": [3.75, 11.04, 3.46], "O21": [5.84, 5.14, 2.95], "O22": [-0.95, 11.73, 11.08], "O24": [1.61, 2.11, 2.84], "O25": [0.3, 7.39, 0.82], "O27": [1.31, 10.29, 10.56], "O28": [2.28, 7.39, 6.11], "O30": [6.01, 11.96, 4.6], "O31": [4.79, 12.17, 1.04], "O34": [4.27, 13.64, 3.36], "O35": [3.91, 4.0, 9.62], "O36": [6.41, 10.62, 2.5], "O37": [5.69, 4.59, 7.64], "O41": [1.32, 4.34, 4.98], "O42": [3.67, 5.21, 5.96], "O43": [-1.56, 8.43, 5.21], "O44": [10.19, 16.58, 0.17], "O48": [6.75, 2.44, 3.69], "O50": [4.09, 4.27, 1.54], "O52": [2.36, 8.71, 8.58], "O53": [7.79, 12.04, 13.5], "O54": [3.41, 11.65, 11.01], "O55": [2.86, 14.05, 12.17], "O56": [1.35, 11.84, 12.69], "O58": [2.31, 15.44, 9.25], "O60": [1.2, 11.84, 2.64], "O61": [1.17, 9.99, 0.03], "O65": [0.05, 7.56, 7.32], "O70": [5.29, 7.93, 2.21], "O71": [1.11, 5.19, 7.44], "O72": [2.36, 8.32, -1.11], "O73": [3.64, 6.62, 13.67], "O75": [3.03, 6.97, 1.01], "O76": [1.02, 6.66, 9.78], "O77": [-1.29, 4.68, 5.82], "O79": [-0.74, 3.17, 8.04], "O80": [7.67, 10.08, 9.27], "W85": [5.34, 3.41, 2.67], "W87": [3.26, 12.49, 12.64], "W88": [1.76, 8.23, 0.7], "W89": [5.21, 3.8, 10.86], "W95": [0.2, 10.71, 11.98], "W97": [6.28, 9.2, 1.38], "W98": [1.66, 7.1, 8.29], "W103": [5.46, 12.34, 2.72], "W105": [0.1, 4.01, 6.49], "W107": [7.21, 12.56, 5.78], "Mo108": [4.73, 6.1, 1.54]}}]}